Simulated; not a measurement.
{"formula": "Rb2Pb(SeO4)2", "space_group": "R-3m", "property": "quasiparticle band gap", "method": {"name": "G₀W₀ from r²SCAN, without phonons or spin–orbit coupling, but for the values that name the coupling", "program": "dft", "known_error": "In our tests on nine simple compounds of Tl, Pb or Bi, G₀W₀ from r²SCAN was 0.3 eV too wide on average with spin–orbit coupling."}, "notes": ["For the gap with spin–orbit coupling, each band edge is moved as the coupling moves it in r²SCAN.", "Excitons absorb light below this gap: by some tens of meV in a covalent semiconductor, by up to several tenths of an eV in an oxide, and by 1 to 4 eV where molecular ions or separate groups, such as NO₂⁻ or VO₄³⁻, hold them.", "The DFT code gives the quasiparticle levels, and our own scripts extrapolate them in plane waves and k-points and interpolate them onto a denser mesh of k-points.", "Coordinates of k are in the reciprocal axes of the conventional cell."], "values": {"band_gap_eV": 6.54, "gap_type": "indirect", "valence_top_at": "near k = (0.29, 0.36, 0.85)", "conduction_bottom_at": "zone-boundary point k = (0, 0, 1.5)", "least_direct_gap_eV": 6.96, "least_direct_gap_at": "zone-boundary point k = (0.5, 0, 0.5)", "numerical_error_eV": 0.08, "quasiparticle_weight_at_valence_top": 0.79, "quasiparticle_weight_at_conduction_bottom": 0.84, "gap_between_the_same_states_in_r²SCAN_eV": 4.29, "gap_between_the_same_states_with_bare_exchange_eV": 13.3, "band_gap_with_spin_orbit_eV": 6.16, "valence_top_with_spin_orbit_at": "near k = (0.28, 0.36, 1)", "least_direct_gap_with_spin_orbit_eV": 6.53}, "structure": {"cell": {"a": 5.783, "c": 21.987}, "sites": [["Rb", "6c", 0, 0, 0.1988], ["Pb", "3a", 0, 0, 0], ["Se", "6c", 0, 0, 0.3975], ["O", "6c", 0, 0, 0.3232], ["O", "18h", 0.1556, 0.8444, 0.5771]], "relaxed_in": "r²SCAN", "starting_structure": "a calculated one from the Materials Cloud three-dimensional crystals database, as copied in the data set Massive Atomic Diversity"}, "ground_state": {"method": "r²SCAN", "program": "dft", "energy_above_hull_meV_per_atom": 0, "band_gap_eV": 4.29, "band_gap_with_spin_orbit_eV": 3.92, "magnetic_order": "none"}, "notes_on_the_results": {"notes": ["On 32 k-points, with the screening and the empty bands cut off at 100 eV, G₀W₀'s gap is an unconverged 6.27 eV. Extrapolating the mesh, from 16 and 32 points, changes that by 0.00 eV. Extrapolating the basis, by runs with harder PAW files and cutoffs of up to 260 eV on a coarser mesh, and by a remainder that is fitted to higher cutoffs in small cells, changes it by +0.27 eV. An edge lies between the mesh's points, where the correction is interpolated. The numerical error is about ±0.08 eV, mostly from the basis."]}, "run_times": {"this_property": ["G₀W₀@r²SCAN quasiparticle energies with their ground state, 5 runs (13 atoms): from 13 s (4 k-points, 538 bands, 100 eV screening cutoff) to 44 s (32 k-points, 538 bands, 100 eV screening cutoff) on 4 vCPUs, summing to 2.1 min.", "G₀W₀@r²SCAN quasiparticle energies with their ground state (13 atoms, 4 k-points, 2,080 bands, 260 eV screening cutoff): 52 s on 16 vCPUs (Intel Xeon).", "r²SCAN single point with band energies, 2 runs (13 atoms, 50 k-points): 5 s (bands at 4 k-points) and 5 s (bands at 2 k-points) on 4 vCPUs (AMD EPYC).", "r²SCAN+SOC single point with band energies (13 atoms, 50 k-points, with a search for the band edges over many further k-points): 9 s on 16 vCPUs (Intel Xeon).", "Together these used 25 vCPU-minutes."]}}